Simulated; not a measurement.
{"series": "Zn on the Al site of amorphous Al₂O₃ in a stack of amorphous Al₂O₃ on amorphous InGa₃Zn₂O₈, by its depth at interface 1, amorphous InGa₃Zn₂O₈ under amorphous Al₂O₃", "what_changes": "its depth, and with it the local bonds and strain, and the potential of any built-in field, which in a glass is an accident of this small cell", "about": "These values are gathered from the members' own records, and the series may have further members that aren't given here. A pair of members is compared in the methods that have both. The methods disagree on it if two put it in opposite orders, each by more than any stated margin, and it's otherwise too close to tell if one is within that margin. Signs are counted likewise. A percentage is null where the mean size is within the margin. Agreement between methods doesn't show that they're right.", "quantities": [{"quantity": "the level +1/0, in eV over the valence edge of amorphous InGa₃Zn₂O₈", "methods_and_checks": ["Plane-wave PAW DFT, with waves that fade out about a cutoff of 510 eV and end at 561, the one k-point (¼, ¼, ¼) and 0.01 eV of Gaussian smearing. The meta-GGA r²SCAN and the screened hybrid HSE06 each relaxed all the atoms, at a fixed lattice. Each cell is a periodic stack of 200 to 350 atoms or so, and a charge's images are corrected for in a model of layered dielectrics. Each charge has the lowest form that a search found near that site with the charge kept at the defect. Where a level lies outside the stack's gap, one of its charges is only metastable, and may lie several eV over a form that gives its carrier to the bands. A layer's band edges are calculated apart, in the same functional on a k-mesh, and lined up by the potential at its inner atoms. They are the bulk material's, and lack a thin layer's confinement, though a monolayer's are those of the lone sheet. A crystal's have r²SCAN's shift from spin–orbit coupling, which nothing else has, and a glass's lie in the tails of its bands. Against 10 measured levels of dangling bonds at Si and SiC under SiO₂, HSE06 was 0.58 eV off on average (28% of the gap). That failed our check, as it did no better between like cases than predicting no change. On Si its +1/0 levels were on average 0.31 eV too low (28%), and its 0/−1 levels 0.13 eV too high (12%). On SiC those of a C adatom over a second-layer C, which may not be the measured centre, were 2.01 eV too high (62%). Against 46 measured levels of main-group defects in bulk crystals, placed in the middle of such stacks' channels, HSE06 gave a value for 43, and was 0.13 eV off on average (7% of the gap). That missed our marks, but beat predicting no change between like cases. Against 24 measured levels of transition metals placed likewise, HSE06 was 0.18 eV off on average (13% of the gap). That passed our check. Against 9 measured levels in insulators, which are less surely assigned, HSE06 gave a value for 7, and was 0.54 eV off on average (8% of the insulator's calculated gap), mostly too low. That missed our marks, but beat predicting no change between like cases. Against 36 measured valence offsets at insulators, HSE06 was 0.73 eV off on average (36% of their size), mostly too low. That missed our marks, but beat predicting no change between like cases. HSE06's isotropic hyperfine couplings were a median of 22% from 9 measured ones. That missed our marks, but beat predicting no change between like cases."], "members": [{"member": "0.2 Å into the amorphous InGa₃Zn₂O₈ from interface 1, amorphous InGa₃Zn₂O₈ under amorphous Al₂O₃ (at Al149, which was bonded to five O)", "note": "In HSE06 these two charges are never the lowest together. In charge 0 the atoms ended in different forms in HSE06 and r²SCAN, so part of their difference is one of structure. In HSE06's charge +1 the stack's own anions have bonded to each other (O204–O229), which takes two holes. A level that makes such a bond may be the stack's own, and the search reaches it beside only some defects.", "HSE06": 1.27, "HISS": 1.92, "TASK": -0.19}, {"member": "0.7 Å into the amorphous Al₂O₃ from interface 1, amorphous InGa₃Zn₂O₈ under amorphous Al₂O₃ (at Al180, which was bonded to six O)", "note": "In HSE06's charge +1 the stack's own anions have bonded to each other (O226–O240), which takes two holes. A level that makes such a bond may be the stack's own, and the search reaches it beside only some defects. A cell of twice the area moves HSE06's energy of charge +1 by -0.30 eV, so the values aren't converged to better than that. In a cell of twice the area, charge +1 relaxed to other bonds, which is part of its change there.", "HSE06": 0.38, "HISS": 0.98, "TASK": -1.08}], "agreement": {"margin": 0.05, "HISS against HSE06": {"on_each_member's_sign": {"agree": 2, "disagree": 0}, "on_each_pair's_order": {"agree": 1, "disagree": 0}, "mean_difference": 0.625, "mean_absolute_difference_as_percent_of_the_mean_size": 75.8, "mean_absolute_difference_in_changes_between_members_as_percent_of_their_mean_size": 5.6}, "TASK against HSE06": {"on_each_member's_sign": {"agree": 0, "disagree": 2}, "on_each_pair's_order": {"agree": 1, "disagree": 0}, "mean_difference": -1.46, "mean_absolute_difference_as_percent_of_the_mean_size": 177.0, "mean_absolute_difference_in_changes_between_members_as_percent_of_their_mean_size": 0.0}}}, {"quantity": "the level 0/−1, in eV over the valence edge of amorphous InGa₃Zn₂O₈", "methods_and_checks": ["Plane-wave PAW DFT, with waves that fade out about a cutoff of 510 eV and end at 561, the one k-point (¼, ¼, ¼) and 0.01 eV of Gaussian smearing. The meta-GGA r²SCAN and the screened hybrid HSE06 each relaxed all the atoms, at a fixed lattice. Each cell is a periodic stack of 200 to 350 atoms or so, and a charge's images are corrected for in a model of layered dielectrics. Each charge has the lowest form that a search found near that site with the charge kept at the defect. Where a level lies outside the stack's gap, one of its charges is only metastable, and may lie several eV over a form that gives its carrier to the bands. A layer's band edges are calculated apart, in the same functional on a k-mesh, and lined up by the potential at its inner atoms. They are the bulk material's, and lack a thin layer's confinement, though a monolayer's are those of the lone sheet. A crystal's have r²SCAN's shift from spin–orbit coupling, which nothing else has, and a glass's lie in the tails of its bands. Against 10 measured levels of dangling bonds at Si and SiC under SiO₂, HSE06 was 0.58 eV off on average (28% of the gap). That failed our check, as it did no better between like cases than predicting no change. On Si its +1/0 levels were on average 0.31 eV too low (28%), and its 0/−1 levels 0.13 eV too high (12%). On SiC those of a C adatom over a second-layer C, which may not be the measured centre, were 2.01 eV too high (62%). Against 46 measured levels of main-group defects in bulk crystals, placed in the middle of such stacks' channels, HSE06 gave a value for 43, and was 0.13 eV off on average (7% of the gap). That missed our marks, but beat predicting no change between like cases. Against 24 measured levels of transition metals placed likewise, HSE06 was 0.18 eV off on average (13% of the gap). That passed our check. Against 9 measured levels in insulators, which are less surely assigned, HSE06 gave a value for 7, and was 0.54 eV off on average (8% of the insulator's calculated gap), mostly too low. That missed our marks, but beat predicting no change between like cases. Against 36 measured valence offsets at insulators, HSE06 was 0.73 eV off on average (36% of their size), mostly too low. That missed our marks, but beat predicting no change between like cases. HSE06's isotropic hyperfine couplings were a median of 22% from 9 measured ones. That missed our marks, but beat predicting no change between like cases."], "members": [{"member": "0.2 Å into the amorphous InGa₃Zn₂O₈ from interface 1, amorphous InGa₃Zn₂O₈ under amorphous Al₂O₃ (at Al149, which was bonded to five O)", "note": "In HSE06 these two charges are never the lowest together. In charge 0 the atoms ended in different forms in HSE06 and r²SCAN, so part of their difference is one of structure. In HSE06's charge +1 the stack's own anions have bonded to each other (O204–O229), which takes two holes. A level that makes such a bond may be the stack's own, and the search reaches it beside only some defects.", "HSE06": 0.8, "HISS": 1.19, "TASK": -0.26, "r²SCAN": 0.18}, {"member": "0.7 Å into the amorphous Al₂O₃ from interface 1, amorphous InGa₃Zn₂O₈ under amorphous Al₂O₃ (at Al180, which was bonded to six O)", "note": "In HSE06's charge +1 the stack's own anions have bonded to each other (O226–O240), which takes two holes. A level that makes such a bond may be the stack's own, and the search reaches it beside only some defects. A cell of twice the area moves HSE06's energy of charge +1 by -0.30 eV, so the values aren't converged to better than that. In a cell of twice the area, charge +1 relaxed to other bonds, which is part of its change there.", "HSE06": 0.6, "HISS": 0.92, "TASK": -0.21}, {"member": "1.5 Å into the amorphous Al₂O₃ from interface 1, amorphous InGa₃Zn₂O₈ under amorphous Al₂O₃ (at Al182, which was bonded to four O)", "HSE06": 0.73, "HISS": 1.18, "TASK": -0.15}, {"member": "5.2 Å into the amorphous Al₂O₃ from interface 1, amorphous InGa₃Zn₂O₈ under amorphous Al₂O₃ (at Al156, which was bonded to six O)", "HSE06": 1.38, "HISS": 1.9, "TASK": 0.57, "r²SCAN": 0.79}], "agreement": {"margin": 0.05, "HISS against HSE06": {"on_each_member's_sign": {"agree": 4, "disagree": 0}, "on_each_pair's_order": {"agree": 5, "disagree": 0, "too_close_to_tell": 1}, "mean_difference": 0.42, "mean_absolute_difference_as_percent_of_the_mean_size": 47.9, "mean_absolute_difference_in_changes_between_members_as_percent_of_their_mean_size": 27.4}, "TASK against HSE06": {"on_each_member's_sign": {"agree": 1, "disagree": 3}, "on_each_pair's_order": {"agree": 4, "disagree": 1, "too_close_to_tell": 1}, "mean_difference": -0.89, "mean_absolute_difference_as_percent_of_the_mean_size": 101.4, "mean_absolute_difference_in_changes_between_members_as_percent_of_their_mean_size": 34.0}, "r²SCAN against HSE06": {"on_each_member's_sign": {"agree": 2, "disagree": 0}, "on_each_pair's_order": {"agree": 1, "disagree": 0}, "mean_difference": -0.605, "mean_absolute_difference_as_percent_of_the_mean_size": 55.5, "mean_absolute_difference_in_changes_between_members_as_percent_of_their_mean_size": 5.2}}}, {"quantity": "the formation energy of charge +1, in eV, with atoms exchanged with their elements and the Fermi level at the valence edge of amorphous InGa₃Zn₂O₈", "methods_and_checks": ["Plane-wave PAW DFT, with waves that fade out about a cutoff of 510 eV and end at 561, the one k-point (¼, ¼, ¼) and 0.01 eV of Gaussian smearing. The meta-GGA r²SCAN and the screened hybrid HSE06 each relaxed all the atoms, at a fixed lattice. Each cell is a periodic stack of 200 to 350 atoms or so, and a charge's images are corrected for in a model of layered dielectrics. Each charge has the lowest form that a search found near that site with the charge kept at the defect. Where a level lies outside the stack's gap, one of its charges is only metastable, and may lie several eV over a form that gives its carrier to the bands. A layer's band edges are calculated apart, in the same functional on a k-mesh, and lined up by the potential at its inner atoms. They are the bulk material's, and lack a thin layer's confinement, though a monolayer's are those of the lone sheet. A crystal's have r²SCAN's shift from spin–orbit coupling, which nothing else has, and a glass's lie in the tails of its bands. Against 10 measured levels of dangling bonds at Si and SiC under SiO₂, HSE06 was 0.58 eV off on average (28% of the gap). That failed our check, as it did no better between like cases than predicting no change. On Si its +1/0 levels were on average 0.31 eV too low (28%), and its 0/−1 levels 0.13 eV too high (12%). On SiC those of a C adatom over a second-layer C, which may not be the measured centre, were 2.01 eV too high (62%). Against 46 measured levels of main-group defects in bulk crystals, placed in the middle of such stacks' channels, HSE06 gave a value for 43, and was 0.13 eV off on average (7% of the gap). That missed our marks, but beat predicting no change between like cases. Against 24 measured levels of transition metals placed likewise, HSE06 was 0.18 eV off on average (13% of the gap). That passed our check. Against 9 measured levels in insulators, which are less surely assigned, HSE06 gave a value for 7, and was 0.54 eV off on average (8% of the insulator's calculated gap), mostly too low. That missed our marks, but beat predicting no change between like cases. Against 36 measured valence offsets at insulators, HSE06 was 0.73 eV off on average (36% of their size), mostly too low. That missed our marks, but beat predicting no change between like cases. HSE06's isotropic hyperfine couplings were a median of 22% from 9 measured ones. That missed our marks, but beat predicting no change between like cases."], "members": [{"member": "0.2 Å into the amorphous InGa₃Zn₂O₈ from interface 1, amorphous InGa₃Zn₂O₈ under amorphous Al₂O₃ (at Al149, which was bonded to five O)", "note": "In charge 0 the atoms ended in different forms in HSE06 and r²SCAN, so part of their difference is one of structure. In HSE06's charge +1 the stack's own anions have bonded to each other (O204–O229), which takes two holes. A level that makes such a bond may be the stack's own, and the search reaches it beside only some defects.", "HSE06": 5.13, "HISS": 4.91}, {"member": "0.7 Å into the amorphous Al₂O₃ from interface 1, amorphous InGa₃Zn₂O₈ under amorphous Al₂O₃ (at Al180, which was bonded to six O)", "note": "In HSE06's charge +1 the stack's own anions have bonded to each other (O226–O240), which takes two holes. A level that makes such a bond may be the stack's own, and the search reaches it beside only some defects. A cell of twice the area moves HSE06's energy of charge +1 by -0.30 eV, so the values aren't converged to better than that. In a cell of twice the area, charge +1 relaxed to other bonds, which is part of its change there.", "HSE06": 5.96, "HISS": 5.69}], "agreement": {"margin": 0.05, "HISS against HSE06": {"on_each_member's_sign": {"agree": 2, "disagree": 0}, "on_each_pair's_order": {"agree": 1, "disagree": 0}, "mean_difference": -0.245, "mean_absolute_difference_as_percent_of_the_mean_size": 4.4, "mean_absolute_difference_in_changes_between_members_as_percent_of_their_mean_size": 6.0}}}, {"quantity": "the formation energy of charge 0, in eV, with atoms exchanged with their elements", "methods_and_checks": ["Plane-wave PAW DFT, with waves that fade out about a cutoff of 510 eV and end at 561, the one k-point (¼, ¼, ¼) and 0.01 eV of Gaussian smearing. The meta-GGA r²SCAN and the screened hybrid HSE06 each relaxed all the atoms, at a fixed lattice. Each cell is a periodic stack of 200 to 350 atoms or so, and a charge's images are corrected for in a model of layered dielectrics. Each charge has the lowest form that a search found near that site with the charge kept at the defect. Where a level lies outside the stack's gap, one of its charges is only metastable, and may lie several eV over a form that gives its carrier to the bands. A layer's band edges are calculated apart, in the same functional on a k-mesh, and lined up by the potential at its inner atoms. They are the bulk material's, and lack a thin layer's confinement, though a monolayer's are those of the lone sheet. A crystal's have r²SCAN's shift from spin–orbit coupling, which nothing else has, and a glass's lie in the tails of its bands. Against 10 measured levels of dangling bonds at Si and SiC under SiO₂, HSE06 was 0.58 eV off on average (28% of the gap). That failed our check, as it did no better between like cases than predicting no change. On Si its +1/0 levels were on average 0.31 eV too low (28%), and its 0/−1 levels 0.13 eV too high (12%). On SiC those of a C adatom over a second-layer C, which may not be the measured centre, were 2.01 eV too high (62%). Against 46 measured levels of main-group defects in bulk crystals, placed in the middle of such stacks' channels, HSE06 gave a value for 43, and was 0.13 eV off on average (7% of the gap). That missed our marks, but beat predicting no change between like cases. Against 24 measured levels of transition metals placed likewise, HSE06 was 0.18 eV off on average (13% of the gap). That passed our check. Against 9 measured levels in insulators, which are less surely assigned, HSE06 gave a value for 7, and was 0.54 eV off on average (8% of the insulator's calculated gap), mostly too low. That missed our marks, but beat predicting no change between like cases. Against 36 measured valence offsets at insulators, HSE06 was 0.73 eV off on average (36% of their size), mostly too low. That missed our marks, but beat predicting no change between like cases. HSE06's isotropic hyperfine couplings were a median of 22% from 9 measured ones. That missed our marks, but beat predicting no change between like cases."], "members": [{"member": "0.2 Å into the amorphous InGa₃Zn₂O₈ from interface 1, amorphous InGa₃Zn₂O₈ under amorphous Al₂O₃ (at Al149, which was bonded to five O)", "note": "In charge 0 the atoms ended in different forms in HSE06 and r²SCAN, so part of their difference is one of structure. In HSE06's charge +1 the stack's own anions have bonded to each other (O204–O229), which takes two holes. A level that makes such a bond may be the stack's own, and the search reaches it beside only some defects.", "HSE06": 6.4, "HISS": 6.83, "r²SCAN": 6.14}, {"member": "0.7 Å into the amorphous Al₂O₃ from interface 1, amorphous InGa₃Zn₂O₈ under amorphous Al₂O₃ (at Al180, which was bonded to six O)", "note": "In HSE06's charge +1 the stack's own anions have bonded to each other (O226–O240), which takes two holes. A level that makes such a bond may be the stack's own, and the search reaches it beside only some defects. A cell of twice the area moves HSE06's energy of charge +1 by -0.30 eV, so the values aren't converged to better than that. In a cell of twice the area, charge +1 relaxed to other bonds, which is part of its change there.", "HSE06": 6.33, "HISS": 6.67}, {"member": "1.5 Å into the amorphous Al₂O₃ from interface 1, amorphous InGa₃Zn₂O₈ under amorphous Al₂O₃ (at Al182, which was bonded to four O)", "HSE06": 5.77, "HISS": 6.02}, {"member": "5.2 Å into the amorphous Al₂O₃ from interface 1, amorphous InGa₃Zn₂O₈ under amorphous Al₂O₃ (at Al156, which was bonded to six O)", "HSE06": 6.38, "HISS": 6.59, "r²SCAN": 6.14}], "agreement": {"margin": 0.05, "all methods": {"on_each_member's_sign": {"agree": 4, "disagree": 0}, "on_each_pair's_order": {"agree": 4, "disagree": 0, "too_close_to_tell": 2}}, "HISS against HSE06": {"on_each_member's_sign": {"agree": 4, "disagree": 0}, "on_each_pair's_order": {"agree": 4, "disagree": 0, "too_close_to_tell": 2}, "mean_difference": 0.307, "mean_absolute_difference_as_percent_of_the_mean_size": 4.9, "mean_absolute_difference_in_changes_between_members_as_percent_of_their_mean_size": 38.7}, "r²SCAN against HSE06": {"on_each_member's_sign": {"agree": 2, "disagree": 0}, "on_each_pair's_order": {"agree": 0, "disagree": 0, "too_close_to_tell": 1}, "mean_difference": -0.25, "mean_absolute_difference_as_percent_of_the_mean_size": 3.9, "mean_absolute_difference_in_changes_between_members_as_percent_of_their_mean_size": null}}}, {"quantity": "the formation energy of charge −1, in eV, with atoms exchanged with their elements and the Fermi level at the valence edge of amorphous InGa₃Zn₂O₈", "methods_and_checks": ["Plane-wave PAW DFT, with waves that fade out about a cutoff of 510 eV and end at 561, the one k-point (¼, ¼, ¼) and 0.01 eV of Gaussian smearing. The meta-GGA r²SCAN and the screened hybrid HSE06 each relaxed all the atoms, at a fixed lattice. Each cell is a periodic stack of 200 to 350 atoms or so, and a charge's images are corrected for in a model of layered dielectrics. Each charge has the lowest form that a search found near that site with the charge kept at the defect. Where a level lies outside the stack's gap, one of its charges is only metastable, and may lie several eV over a form that gives its carrier to the bands. A layer's band edges are calculated apart, in the same functional on a k-mesh, and lined up by the potential at its inner atoms. They are the bulk material's, and lack a thin layer's confinement, though a monolayer's are those of the lone sheet. A crystal's have r²SCAN's shift from spin–orbit coupling, which nothing else has, and a glass's lie in the tails of its bands. Against 10 measured levels of dangling bonds at Si and SiC under SiO₂, HSE06 was 0.58 eV off on average (28% of the gap). That failed our check, as it did no better between like cases than predicting no change. On Si its +1/0 levels were on average 0.31 eV too low (28%), and its 0/−1 levels 0.13 eV too high (12%). On SiC those of a C adatom over a second-layer C, which may not be the measured centre, were 2.01 eV too high (62%). Against 46 measured levels of main-group defects in bulk crystals, placed in the middle of such stacks' channels, HSE06 gave a value for 43, and was 0.13 eV off on average (7% of the gap). That missed our marks, but beat predicting no change between like cases. Against 24 measured levels of transition metals placed likewise, HSE06 was 0.18 eV off on average (13% of the gap). That passed our check. Against 9 measured levels in insulators, which are less surely assigned, HSE06 gave a value for 7, and was 0.54 eV off on average (8% of the insulator's calculated gap), mostly too low. That missed our marks, but beat predicting no change between like cases. Against 36 measured valence offsets at insulators, HSE06 was 0.73 eV off on average (36% of their size), mostly too low. That missed our marks, but beat predicting no change between like cases. HSE06's isotropic hyperfine couplings were a median of 22% from 9 measured ones. That missed our marks, but beat predicting no change between like cases."], "members": [{"member": "0.2 Å into the amorphous InGa₃Zn₂O₈ from interface 1, amorphous InGa₃Zn₂O₈ under amorphous Al₂O₃ (at Al149, which was bonded to five O)", "note": "In charge 0 the atoms ended in different forms in HSE06 and r²SCAN, so part of their difference is one of structure. In HSE06's charge +1 the stack's own anions have bonded to each other (O204–O229), which takes two holes. A level that makes such a bond may be the stack's own, and the search reaches it beside only some defects.", "HSE06": 7.21, "HISS": 8.02, "r²SCAN": 6.31}, {"member": "0.7 Å into the amorphous Al₂O₃ from interface 1, amorphous InGa₃Zn₂O₈ under amorphous Al₂O₃ (at Al180, which was bonded to six O)", "note": "In HSE06's charge +1 the stack's own anions have bonded to each other (O226–O240), which takes two holes. A level that makes such a bond may be the stack's own, and the search reaches it beside only some defects. A cell of twice the area moves HSE06's energy of charge +1 by -0.30 eV, so the values aren't converged to better than that. In a cell of twice the area, charge +1 relaxed to other bonds, which is part of its change there.", "HSE06": 6.93, "HISS": 7.59, "r²SCAN": 6.13}, {"member": "1.5 Å into the amorphous Al₂O₃ from interface 1, amorphous InGa₃Zn₂O₈ under amorphous Al₂O₃ (at Al182, which was bonded to four O)", "HSE06": 6.5, "HISS": 7.2, "r²SCAN": 5.7}, {"member": "5.2 Å into the amorphous Al₂O₃ from interface 1, amorphous InGa₃Zn₂O₈ under amorphous Al₂O₃ (at Al156, which was bonded to six O)", "HSE06": 7.76, "HISS": 8.49, "r²SCAN": 6.93}], "agreement": {"margin": 0.05, "all methods": {"on_each_member's_sign": {"agree": 4, "disagree": 0}, "on_each_pair's_order": {"agree": 6, "disagree": 0}}, "HISS against HSE06": {"on_each_member's_sign": {"agree": 4, "disagree": 0}, "on_each_pair's_order": {"agree": 6, "disagree": 0}, "mean_difference": 0.725, "mean_absolute_difference_as_percent_of_the_mean_size": 10.2, "mean_absolute_difference_in_changes_between_members_as_percent_of_their_mean_size": 11.8}, "r²SCAN against HSE06": {"on_each_member's_sign": {"agree": 4, "disagree": 0}, "on_each_pair's_order": {"agree": 6, "disagree": 0}, "mean_difference": -0.833, "mean_absolute_difference_as_percent_of_the_mean_size": 11.7, "mean_absolute_difference_in_changes_between_members_as_percent_of_their_mean_size": 8.1}}}]}